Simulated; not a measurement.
{"formula": "LaMg12", "space_group": "I4/mmm", "property": "plasma frequency and Fermi velocity", "method": {"name": "r²SCAN", "program": "The DFT code and BoltzTraP2 26.3.1", "known_error": "In our tests on 28 metals, its plasma frequencies missed the measured ones by 13% in the median and were mostly too high, most of all in the magnets Fe and FeSn, at 1.7 and 2.6 times the measured."}, "notes": ["BoltzTraP2 interpolated the bands from 1188 irreducible k-points. The sums over the Fermi surface are at 300 K, without spin–orbit coupling. The plasma frequency is Drude's, unscreened. All electrons are taken to have one mean free path λ, which isn't calculated. Correlations that make electrons heavier are left out."], "structure": {"cell": {"a": 10.319, "c": 5.909}, "sites": [["La", "2a", 0, 0, 0], ["Mg", "8f", 0.25, 0.25, 0.25], ["Mg", "8i", 0.3525, 0, 0], ["Mg", "8j", 0.2854, 0.5, 0]], "relaxed_in": "r²SCAN", "starting_structure": "a calculated one from the Materials Project"}, "values": {"plasma_frequency_eV": 4.12, "rms_fermi_velocity_1e5_m_per_s": 6.77, "resistivity_times_mean_free_path_1e-16_ohm_m2": 21.3, "lowest_plasma_frequency_eV": 3.37, "highest_plasma_frequency_eV": 5.32, "resistivity_times_mean_free_path_along_best_axis_1e-16_ohm_m2": 13.8, "resistivity_times_mean_free_path_along_worst_axis_1e-16_ohm_m2": 29.1}, "ground_state": {"method": "r²SCAN", "program": "dft", "energy_above_hull_meV_per_atom": 0, "magnetic_order": "none"}, "notes_on_the_results": {"notes": ["The plasma frequency is 3.37 eV in the ab plane and 5.32 along c, with a root mean square of 4.12. On their own k-mesh, these sums have 0.34 states per eV and atom at the Fermi level.", "The resistivity times λ is 29.1 × 10⁻¹⁶ Ω m² in the ab plane and 13.8 along c, with a harmonic mean of 21.3."]}, "run_times": {"this_property": ["r²SCAN single point with band energies, 9 runs (13 atoms, 160 k-points): from 8 s (bands at 36 k-points) to 34 s (bands at 1,188 k-points) on 16 vCPUs (AMD EPYC), summing to 2.5 min.", "BoltzTraP2, band interpolation and Boltzmann transport, 5 runs (13 atoms, 6 bands): from 4 s (36 irreducible k-points) to 14 s (1,188 irreducible k-points) on 4 vCPUs (AMD EPYC), summing to 35 s.", "Together these used 43 vCPU-minutes."]}}